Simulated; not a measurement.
{"formula": "C7H3KN2O6", "space_group": "C2/c", "property": "Bader charges", "method": {"name": "r²SCAN+rVV10, with Bader's analysis of the density", "program": "our DFT code", "known_error": "In our tests on over 100 crystals, our DFT code's and VASP's mean charges of an element differed by 0.01 e in the median, and by about 0.3 e at most, in perchlorates, where our DFT code's match a calculation with all the electrons."}, "notes": ["Sites are numbered by element in the order of the structure's list, and are given only where an element's atoms differ by 0.05 e or more.", "A Bader charge is not an oxidation state: in a salt it's usually smaller, and in an alloy it also counts how the atoms share the space.", "Our own script averages the atoms' charges, and gives any maximum of the density on a bond between two like atoms of a non-metal or metalloid to those atoms.", "The remaining notes are on the crystal's structure and ground state.", "The gap in r²SCAN+rVV10 is typically 20 to 30% too narrow, by our tests."], "caution": "The crystal's structure or ground state is in some doubt; see the notes after the results.", "structure": {"cell": {"a": 9.814, "b": 17.765, "c": 7.04, "beta": 135.28}, "sites": [["K", "4e", 0, 0.0441, 0.25], ["C", "4e", 0, 0.6258, 0.25], ["C", "4e", 0, 0.7844, 0.25], ["C", "4e", 0, 0.8698, 0.25], ["C", "8f", 0.0584, 0.2549, 0.969], ["C", "8f", 0.061, 0.333, 0.9666], ["O", "8f", 0.0264, 0.0984, 0.9332], ["O", "8f", 0.1292, 0.4427, 0.1962], ["O", "8f", 0.2082, 0.3371, 0.4066], ["N", "8f", 0.137, 0.3739, 0.2058], ["H", "4e", 0, 0.5649, 0.25], ["H", "8f", 0.1038, 0.2246, 0.1397]], "relaxed_in": "r²SCAN+rVV10", "starting_structure": "a measured one from the Crystallography Open Database"}, "values": {"mean_charges_e": {"K": 0.89, "C": 0.34, "O": -0.75, "N": 0.38, "H": 0.17}, "charges_of_unlike_sites_e": {"C1": 0.06, "C2": 0.01, "C3": 1.79, "C4": 0.01, "C5": 0.24, "O1": -1.29, "O2": -0.47, "O3": -0.5}, "mean_basin_volumes_Å3": {"K": 19.6, "C": 9.0, "O": 16.8, "N": 6.6, "H": 5.6}}, "ground_state": {"method": "r²SCAN+rVV10", "program": "our DFT code", "energy_above_hull_meV_per_atom": 507, "magnetic_order": "none"}, "notes_on_the_results": {"notes": ["The remaining notes are on the crystal's structure and ground state.", "Its volume ends 7% smaller than in the measured structure from which it began."]}, "run_times": {"this_property": ["Our DFT code, r²SCAN+rVV10 single point with Bader charges (38 atoms, 105 k-points): 25 s on 16 vCPUs (AMD EPYC)."]}}